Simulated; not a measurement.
{"formula": "Fe3Ir3Ga2", "space_group": "Pmmm", "property": "electric field gradients and quadrupole couplings", "method": {"name": "r²SCAN", "program": "dft", "known_error": "These runs use the DFT code's usual PAW data, as the ground state did."}, "notes": ["The gradients are for atoms at rest. Vzz is the tensor's principal value of largest size. A coupling is the size of eQVzz/h, for the isotope's tabulated quadrupole moment Q (Stone, IAEA, INDC(NDS)-0833, 2021). A site's number counts its element's sites in the structure's order.", "Spin–orbit coupling is left out, which can move the gradients at and beside Ir. In our tests it moved some heavy elements' by next to nothing, and Bi's in Bi₂Se₃ by over half.", "The gradients are those of the magnetic state, whose order, uneven filling of the orbitals or slight distortion can give a site a gradient or an asymmetry that the structure's symmetry forbids. Where it makes a site's atoms differ, the largest is given. An NQR line leaves out the hyperfine field of that order, which would split it.", "The remaining notes are on the crystal's structure and ground state.", "r²SCAN puts the magnetic metals Cr, Fe and Co too low in energy beside many of their compounds, so one that has been made can seem unstable, most of all where that element is among its competing phases.", "r²SCAN can give a metal moments that are too large, or that the real one lacks, and can choose the wrong order."], "caution": "Some of these results are doubtful; see the notes after them.", "values": {"sites": {"Fe1": {"Vzz_1e21_V_per_m2": -5.46, "asymmetry": 0.1}, "Fe2": {"Vzz_1e21_V_per_m2": -1.51, "asymmetry": 0.56}, "Ir1": {"Vzz_1e21_V_per_m2": 6.22, "asymmetry": 0.57, "Vzz_axis": "along b", "isotope": "191Ir", "quadrupole_coupling_size_MHz": 123, "highest_NQR_line_MHz": 64.6}, "Ir2": {"Vzz_1e21_V_per_m2": -12.3, "asymmetry": 0.28, "Vzz_axis": "along b", "isotope": "191Ir", "quadrupole_coupling_size_MHz": 244, "highest_NQR_line_MHz": 123}, "Ir3": {"Vzz_1e21_V_per_m2": 1.6, "asymmetry": 0.74, "Vzz_axis": "along a", "isotope": "191Ir", "quadrupole_coupling_size_MHz": 31.6, "highest_NQR_line_MHz": 17.2}, "Ga": {"Vzz_1e21_V_per_m2": -2.95, "asymmetry": 0.7, "isotope": "69Ga", "quadrupole_coupling_size_MHz": 12.2, "highest_NQR_line_MHz": 6.57}}}, "structure": {"cell": {"a": 4.206, "b": 4.275, "c": 5.932}, "sites": [["Fe", "1a", 0, 0, 0], ["Fe", "2s", 0.5, 0, 0.2432], ["Ir", "1c", 0, 0, 0.5], ["Ir", "1f", 0.5, 0.5, 0], ["Ir", "1h", 0.5, 0.5, 0.5], ["Ga", "2r", 0, 0.5, 0.2479]], "relaxed_in": "r²SCAN", "starting_structure": "a calculated one from the Alexandria database"}, "ground_state": {"method": "r²SCAN", "program": "dft", "energy_above_hull_meV_per_atom": 55, "magnetic_order": "antiferromagnetic", "kind_of_order_is_decided_in_this_method": false}, "notes_on_the_results": {"notes": ["By Löwdin's projections in the DFT code, Ir1's d orbitals hold 8.16 electrons, and dxy + dx²−y² − (dxz + dyz)/2 − dz² is +0.04, with z along the axis of Vzz; Ir2's d orbitals hold 8.15 electrons, and dxy + dx²−y² − (dxz + dyz)/2 − dz² is −0.05, with z along the axis of Vzz; Ir3's d orbitals hold 8.15 electrons, and dxy + dx²−y² − (dxz + dyz)/2 − dz² is −0.04, with z along the axis of Vzz. These counts move charge from anions to cations, so they compare only between sites with like neighbours, and to about 0.03 electron. A positive imbalance makes Vzz more positive, but uneven p orbitals, which aren't counted, often outweigh it.", "The gradient at Ir1, Ir2 and Ir3 is less sure than the known error says.", "At Fe1, Fe2 and Ga, a coarser mesh of k-points may change the gradient by up to a quarter, or by 0.04 × 10²¹ V/m² where it is small.", "The remaining notes are on the crystal's structure and ground state.", "The crystal lies 55 meV per atom above another structure of this formula, one from our own calculations in space group Ibam.", "The magnetic order is undecided, since the lowest states are too close to rank with confidence."]}, "run_times": {"this_property": ["r²SCAN single point with electric field gradients (16 atoms, 880 k-points, spin-polarised): 3.4 min on 16 vCPUs (Intel Xeon).", "r²SCAN single point with electric field gradients on a coarser k-mesh as a check (16 atoms, 432 k-points, spin-polarised): 65 s on 16 vCPUs (Intel Xeon).", "r²SCAN single point (16 atoms, 432 k-points, spin-polarised): 47 s on 16 vCPUs (AMD EPYC).", "Together these used 84 vCPU-minutes."]}}